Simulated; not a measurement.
{"material": "amorphous Si₃N₄", "defect": "interstitial Cu", "method": "These results are calculated by density functional theory, in the hybrid HSE06 unless a key names another functional. The film is modelled by 6 periodic cells, with no surface, which were chosen from 32 for a low energy, a wide gap and few dangling bonds. First learned NEP potentials quenched them from the melt at about 20 K/ps and a chosen density, with springs against gas molecules, and the learned PET-MAD-S 1.6 annealed those. r²SCAN then aged each by keeping whichever of over 100 local disturbances lowered it, and r²SCAN+rVV10 relaxed it to zero stress. Plain r²SCAN then relaxed its atoms once more. Each site is a random hollow of a cell. The film only relaxes about the defect, and isn't melted or annealed with it, so an impurity that was there during growth may be bonded otherwise. The search can move the defect by a bond or more, and to another place at each charge. Our plane-wave PAW DFT code relaxed each charge at fixed volume and spin, first in r²SCAN (500 eV) from distorted starts and from the neighbouring charges' structures, and then in HSE06 (450 eV) from the best of those, and at some sites also from the bond that two holes make in the cell with nothing added, at Γ. Spin–orbit coupling and zero-point motion are left out. Charged cells have Kumagai and Oba's correction, and vertical levels that of Gake et al., both in our own code, with the film's dielectric constants from perturbation theory in r²SCAN, at Γ in one to three of its cells. A carrier that is trapped away from the defect gets a point charge of its own, even in a neutral cell. Where such a neutral has one pair and no spin, the defect's point charge is shifted by the dipole of the ions' moves. With a distant carrier the correction is rough, and can be off by more than the error stated below.", "known_error": "In our tests, mostly on vacancies, H and main-group guests in oxides and nitrides, a site's thermodynamic level in HSE06 moved by 0.05 eV in VASP at the same structures (root mean square), by 0.2 in a cell four times as large, and by 0.2 with 60% more starts, which moved a mean of six sites by 0.1. Most hardly moved, and a few by 1 eV or more. Those starts moved HSE06's vertical levels by 0.4 eV, and formation energies in both HSE06 and r²SCAN by 0.2, apart from two sites in Si₃N₄. Where we compared them, HSE06's gaps of such cells lay from about 1.5 eV under measured ones (SiO₂ and AlN) to about 1 over (Nb₂O₅), so whether a level near an edge is in a real film's gap isn't settled.", "check_against_measurements": "We found no measured level of an identified defect in an amorphous nitride. In HSE06, eleven vertical levels in amorphous oxides were 0.9 eV from measured absorption, photoemission and detrapping energies (root mean square), which misses our bar of 0.6, though an absorption also has the attraction that these leave out. The error in a change was 1.2 eV, against 2.1 for predicting none. HSE06's thermodynamic levels in two silicate glasses failed against redox potentials in melts: under 80% of pairs were in order, and changes were worse than predicting none. A melt compensates each charge and these cells don't, and the errors follow the defect's charge, by about 1 eV for each unit.", "definitions": "A level is the Fermi level at which two relaxed charges are equal in energy, whatever barrier lies between them. A vertical level keeps the atoms of its first charge, and has no attraction between electron and hole. Each method's edges are its own highest filled and lowest empty levels of the same cell with nothing added. They can be tail states, and they and the film's own traps can lie on the miscoordinated atoms that a fast quench leaves. U is the level at which a charge gains an electron less that at which it loses one. It is given only at sites where every carrier is on or beside the defect, and the spin on the Cu changes in both steps with no bond between anions made or broken, so its mean needn't be the difference of the mean levels. A carrier counts as spread if under about half of it lies in a sphere of 15 atoms' volume. So small a cell can't hold a shallow, hydrogen-like state. A state with no unpaired electron is spin-restricted. Each method has its own state of each charge, which is the lowest that it found before any correction, except that one with a spread carrier has to be 0.7 eV lower to count, and one with a carrier trapped elsewhere 0.5 eV. Charges that weren't tried can be lower, as the film itself can trap further carriers. A bond is any contact within 0.45 Å of the covalent radii's sum that no third atom bridges at over 80°. But two cations, or two anions, that have two N or O neighbours in common count as bonded only if they share a filled orbital near the gap. Formation energies have the Fermi level at the method's own valence edge, and exchange atoms with fcc Cu. They leave out what the glass itself gained, where undoing the defect shows a gain. If the Cu held all the change, its formal valence would be the charge. An atom's spin or share is that in its Voronoi cell. Where a state lists contacts between the film's cations, two that have an N or O neighbour in common appear only if they share a filled orbital near the gap. A real bond can be missing from that list.", "charges_tried": ["+3", "+2", "+1", "0", "−1"], "site": "4 of 6", "place_angstrom": [3.22, 10.21, 6.33], "the_host_cells_atoms_by_number_of_bonds_in_r2scan": {"N": {"2": 3, "3": 56, "4": 5}, "Si": {"4": 46, "5": 2}}, "structure_before_relaxing_made_from_the_r2scan_host": {"lattice_angstrom": [[10.895, -0.11, -0.23], [-0.111, 10.593, 0.037], [-0.231, 0.037, 10.568]], "positions_angstrom": {"N1": [8.18, 4.23, 0.93], "N2": [6.52, 0.1, 9.46], "N3": [7.82, 9.2, 4.79], "N4": [3.16, 2.53, 0.58], "N5": [0.16, 4.86, 8.09], "N6": [5.73, 0.32, 6.84], "N7": [5.23, 3.56, 2.25], "N8": [5.9, 0.13, 4.06], "N9": [1.57, 10.33, 7.78], "N10": [7.11, 6.58, 0.59], "N11": [5.29, 4.15, 7.15], "N12": [2.09, 9.65, 10.44], "N13": [7.27, 9.54, 2.02], "N14": [4.32, 7.58, 6.56], "N15": [3.23, 3.65, 5.17], "N16": [2.48, 4.24, 2.72], "N17": [7.47, 2.34, 8.16], "N18": [1.25, 0.19, 2.22], "N19": [9.86, 2.35, 6.88], "N20": [9.54, 6.27, 9.98], "N21": [8.59, 1.46, 0.4], "N22": [4.88, 6.47, 9.06], "N23": [1.02, 7.09, 6.51], "N24": [9.58, 3.28, 4.01], "N25": [4.81, 5.26, 4.49], "N26": [6.9, 1.74, 2.34], "N27": [1.92, 1.7, 6.45], "N28": [6.91, 8.38, 7.76], "N29": [8.71, 10.39, 7.96], "N30": [4.51, 9.2, 8.72], "N31": [4.66, 8.19, 0.63], "N32": [4.71, 6.1, 1.79], "N33": [8.92, 7.16, 2.11], "N34": [7.29, 5.13, 8.63], "N35": [2.18, 9.92, 4.8], "N36": [9.76, 3.53, 9.56], "N37": [10.87, 2.75, 1.55], "N38": [7.17, 5.26, 3.31], "N39": [8.37, 8.78, 10.25], "N40": [5.85, 2.62, 10.38], "N41": [7.79, 4.11, 5.99], "N42": [1.22, 1.8, 4.05], "N43": [1.27, 2.48, 8.97], "N44": [5.33, 8.03, 3.6], "N45": [9.33, 7.93, 6.5], "N46": [3.6, 4.05, 9.38], "N47": [-0.28, 8.82, 8.97], "N48": [2.66, 8.55, 2.48], "N49": [1.31, 4.8, 0.21], "N50": [10.42, 10.21, 5.78], "N51": [2.99, 6.85, 4.39], "N52": [9.47, 0.51, 3.03], "N53": [5.72, 2.46, 4.88], "N54": [2.82, 5.52, 7.28], "N55": [0.02, 5.5, 2.73], "N56": [2.38, 7.81, 8.79], "N57": [3.78, 1.49, 3.0], "N58": [8.13, 1.24, 5.53], "N59": [3.88, 1.31, 8.79], "N60": [9.49, 5.95, 4.81], "N61": [0.95, 4.51, 5.32], "N62": [0.29, 7.95, 4.06], "N63": [0.25, 8.2, 1.18], "N64": [6.75, 6.78, 5.57], "Si65": [7.53, 9.54, 8.91], "Si66": [2.08, 3.61, 10.06], "Si67": [6.29, 0.96, 5.51], "Si68": [5.5, 5.11, 2.94], "Si69": [5.27, 7.87, 7.98], "Si70": [10.62, 7.15, 2.35], "Si71": [8.03, 5.71, 1.96], "Si72": [4.94, 7.01, 5.02], "Si73": [5.34, 6.65, 0.23], "Si74": [1.35, 0.1, 6.06], "Si75": [7.65, 8.09, 6.18], "Si76": [7.79, 5.53, 4.99], "Si77": [4.2, 5.05, 8.19], "Si78": [5.13, 0.16, 8.33], "Si79": [10.46, 7.28, 5.35], "Si80": [6.63, 3.06, 1.33], "Si81": [-0.21, 3.17, 8.38], "Si82": [4.85, 3.74, 5.55], "Si83": [8.1, 0.59, 1.91], "Si84": [1.75, 2.88, 5.28], "Si85": [2.38, 0.58, 3.5], "Si86": [2.02, 8.28, 4.08], "Si87": [7.11, 1.65, 9.69], "Si88": [3.44, 8.7, 9.91], "Si89": [10.62, 5.05, 9.49], "Si90": [6.99, 3.97, 7.55], "Si91": [8.9, 2.9, 5.45], "Si92": [9.89, 9.35, 7.28], "Si93": [9.53, 2.9, 0.5], "Si94": [7.93, 5.56, 10.0], "Si95": [7.91, 8.21, 1.15], "Si96": [9.12, -0.08, 4.68], "Si97": [0.98, 4.37, 1.87], "Si98": [1.35, 9.15, 8.96], "Si99": [4.19, 7.75, 2.26], "Si100": [2.68, 7.22, 7.19], "Si101": [3.54, 2.98, 2.14], "Si102": [11.0, 1.32, 2.58], "Si103": [2.93, 5.1, 4.26], "Si104": [5.48, 1.63, 3.37], "Si105": [6.51, 9.3, 3.63], "Si106": [1.56, 9.36, 1.39], "Si107": [1.18, 5.39, 6.84], "Si108": [2.27, 1.35, 8.1], "Si109": [10.42, 4.69, 4.07], "Si110": [8.53, 1.32, 7.27], "Si111": [9.9, 7.98, 10.1], "Si112": [4.21, 2.55, 9.93], "Cu113": [3.22, 10.21, 6.33]}}, "gap_in_hse06_ev": 4.14, "gap_in_r2scan_ev": 3.26, "levels": [{"charges": "+3/+2", "above_valence_edge_in_hse06_ev": -0.41, "below_conduction_edge_in_hse06_ev": 4.55, "above_valence_edge_in_r2scan_ev": -1.25, "notes_on_hse06": ["Here it lies below the valence edge, so charge +3 is at best metastable.", "Here a carrier lies mainly on the film's atoms beyond the defect's first neighbours at charge +3, in a trap that the film has anyway or that the defect made."]}, {"charges": "+2/+1", "above_valence_edge_in_hse06_ev": 0.47, "below_conduction_edge_in_hse06_ev": 3.67, "above_valence_edge_in_r2scan_ev": -0.07}, {"charges": "+1/0", "above_valence_edge_in_hse06_ev": 2.54, "below_conduction_edge_in_hse06_ev": 1.6, "above_valence_edge_in_r2scan_ev": 1.87, "notes_on_hse06": ["Here a carrier lies mainly on the film's atoms beyond the defect's first neighbours at charge 0, in a trap that the film has anyway or that the defect made."]}, {"charges": "0/−1", "above_valence_edge_in_hse06_ev": 2.33, "below_conduction_edge_in_hse06_ev": 1.81, "above_valence_edge_in_r2scan_ev": 1.79, "notes_on_hse06": ["Here a carrier lies mainly on the film's atoms beyond the defect's first neighbours at charge 0 and −1, in a trap that the film has anyway or that the defect made."]}, {"charges": "+1/−1", "above_valence_edge_in_hse06_ev": 2.43, "below_conduction_edge_in_hse06_ev": 1.71, "above_valence_edge_in_r2scan_ev": 1.83, "notes_on_hse06": ["Here a carrier lies mainly on the film's atoms beyond the defect's first neighbours at charge −1, in a trap that the film has anyway or that the defect made."]}], "vertical_levels": [{"from_charge": "+2", "to_charge": "+1", "above_valence_edge_in_hse06_ev": 1.23, "below_conduction_edge_in_hse06_ev": 2.91}, {"from_charge": "+1", "to_charge": "+2", "above_valence_edge_in_hse06_ev": -0.32, "below_conduction_edge_in_hse06_ev": 4.46, "notes_on_hse06": ["Here it lies within the valence band."]}], "states_in_hse06": [{"charge": "+3", "unpaired_electrons": 2, "carriers": "some trapped elsewhere in the film", "formation_energy_in_r2scan_ev": 0.4, "correction_included_in_hse06_ev": 2.32, "bonds_of_the_added_Cu": "N at 1.91, N at 2.06, N at 2.22, N at 2.29 Å", "atoms_with_most_spin": [{"atom": "N34", "spin": 0.71, "from_the_added_atom_angstrom": 6.4, "bonds": "Si at 1.64, Si at 1.69 Å"}, {"atom": "Cu113", "spin": 0.64}, {"atom": "N22", "spin": 0.15, "from_the_added_atom_angstrom": 4.9, "bonds": "Si at 1.81, Si at 1.81, Si at 1.83 Å"}, {"atom": "N6", "spin": 0.14, "from_the_added_atom_angstrom": 1.9, "bonds": "Si at 1.65, Si at 1.68, Cu at 1.91 Å"}], "other_minima": [{"uncorrected_energy_over_this_in_hse06_ev": 1.05, "unpaired_electrons": 0}, {"uncorrected_energy_over_this_in_hse06_ev": 1.09, "unpaired_electrons": 0, "carriers": "on or beside the defect"}], "unpaired_electrons_tried_in_either_method": [0, 2], "starts": {"HSE06": 3, "r²SCAN": 14}, "largest_force_ev_per_angstrom": 0.016, "relaxed_positions_of_atoms_that_moved_over_0.15_angstrom": {"N6": [5.53, 0.23, 6.75], "N8": [5.78, 0.1, 4.15], "N14": [4.3, 7.77, 6.5], "Cu113": [4.21, 9.89, 5.64]}}, {"charge": "+2", "unpaired_electrons": 1, "carriers": "on or beside the defect", "lowest_of_the_charges_tried_at_fermi_levels": "below 0.47 eV", "formation_energy_in_r2scan_ev": -0.85, "correction_included_in_hse06_ev": 1.23, "bonds_of_the_added_Cu": "N at 1.91, N at 2.06, N at 2.25, N at 2.25 Å", "atoms_with_most_spin": [{"atom": "Cu113", "spin": 0.63}, {"atom": "N6", "spin": 0.14, "from_the_added_atom_angstrom": 1.9, "bonds": "Si at 1.65, Si at 1.68, Cu at 1.91 Å"}], "unpaired_electrons_tried_in_either_method": [1], "starts": {"HSE06": 1, "r²SCAN": 14}, "largest_force_ev_per_angstrom": 0.042, "relaxed_positions_of_atoms_that_moved_over_0.15_angstrom": {"N6": [5.53, 0.23, 6.74], "N14": [4.29, 7.78, 6.5], "Cu113": [4.2, 9.87, 5.66]}}, {"charge": "+1", "unpaired_electrons": 0, "carriers": "on or beside the defect", "lowest_of_the_charges_tried_at_fermi_levels": "above 0.47 eV and below 2.43 eV", "formation_energy_in_r2scan_ev": -0.92, "correction_included_in_hse06_ev": 0.4, "bonds_of_the_added_Cu": "N at 1.95, N at 1.96 Å", "unpaired_electrons_tried_in_either_method": [0, 2], "starts": {"HSE06": 1, "r²SCAN": 11}, "largest_force_ev_per_angstrom": 0.012, "relaxed_positions_of_atoms_that_moved_over_0.15_angstrom": {"N6": [5.54, 0.26, 6.74], "Cu113": [3.96, 10.1, 5.74]}}, {"charge": "0", "unpaired_electrons": 1, "carriers": "some trapped elsewhere in the film", "formation_energy_in_r2scan_ev": 0.95, "correction_included_in_hse06_ev": 0.09, "bonds_of_the_added_Cu": "N at 1.96, N at 1.98 Å", "atoms_with_most_spin": [{"atom": "Si80", "spin": 0.44, "from_the_added_atom_angstrom": 6.1, "bonds": "N at 1.70, N at 1.71, N at 1.77 Å"}, {"atom": "N1", "spin": 0.15, "from_the_added_atom_angstrom": 8.3, "bonds": "Si at 1.73, Si at 1.78, Si at 1.81 Å"}], "unpaired_electrons_tried_in_either_method": [1], "starts": {"HSE06": 2, "r²SCAN": 13}, "largest_force_ev_per_angstrom": 0.04, "relaxed_positions_of_atoms_that_moved_over_0.15_angstrom": {"N1": [8.56, 4.44, 0.84], "N6": [5.54, 0.22, 6.76], "N7": [5.06, 3.4, 2.46], "N20": [9.59, 6.34, 9.83], "Si80": [6.45, 3.1, 1.4], "Si101": [3.42, 2.9, 2.2], "Cu113": [3.97, 10.05, 5.74]}}, {"charge": "−1", "unpaired_electrons": 0, "carriers": "some trapped elsewhere in the film", "lowest_of_the_charges_tried_at_fermi_levels": "above 2.43 eV", "formation_energy_in_r2scan_ev": 2.75, "correction_included_in_hse06_ev": 0.17, "bonds_of_the_added_Cu": "N at 1.97, N at 1.99 Å", "trapped_pairs": [{"what": "a pair of electrons", "mainly_on": [{"atom": "Si80", "share": 0.28, "from_the_added_atom_angstrom": 6.2, "bonds": "N at 1.74, N at 1.75, N at 1.80 Å"}, {"atom": "N1", "share": 0.12, "from_the_added_atom_angstrom": 8.4, "bonds": "Si at 1.72, Si at 1.75, Si at 1.79 Å"}]}], "unpaired_electrons_tried_in_either_method": [0], "starts": {"HSE06": 2, "r²SCAN": 16}, "largest_force_ev_per_angstrom": 0.018, "relaxed_positions_of_atoms_that_moved_over_0.15_angstrom": {"N1": [8.71, 4.5, 0.82], "N6": [5.55, 0.21, 6.76], "N7": [4.98, 3.34, 2.52], "N20": [9.6, 6.37, 9.77], "N57": [3.68, 1.35, 3.03], "Si68": [5.64, 4.94, 2.82], "Si80": [6.4, 3.22, 1.41], "Si101": [3.38, 2.85, 2.2], "Si103": [3.06, 5.09, 4.13], "Cu113": [3.98, 10.0, 5.74]}}]}